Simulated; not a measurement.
{"formula": "AlTi2Te4", "space_group": "C2/m", "property": "magnetic ordering temperature, exchange couplings and magnons", "method": {"name": "r²SCAN linear response, with a classical Monte Carlo", "program": "The DFT code and UppASD 6.0.2"}, "notes": ["The spins are turned slightly, with all the electrons free to relax, and the energy is mapped on E = −Σ J e·e over pairs of unit vectors, so a positive J favours parallel spins.", "The model leaves out anisotropy, which can hold a collinear order against a small gain.", "The Curie–Weiss temperature is much rougher than an ordering temperature, and can have the wrong sign where couplings compete.", "A coupling's neighbours are the number of such pairs that an atom of its first site has, on average.", "The values leave out spin–orbit coupling.", "The remaining notes are on the crystal's structure and ground state.", "r²SCAN can give a metal moments that are too large, or that the real one lacks, and can choose the wrong order."], "caution": "Some of these results are doubtful; see the notes after them.", "values": {"curie_temperature_K": null, "mean_field_temperature_K": null, "curie_weiss_temperature_K": 236, "model_keeps_the_order": false, "magnon_bandwidth_meV": null, "mean_spins_with_what_they_induce_μB": {"Ti": 1.4}, "chief_couplings": [{"pair": "Ti–Ti", "distance_Å": 3.44, "neighbours": 2, "J_meV": 25.9}, {"pair": "Ti–Ti", "distance_Å": 3.95, "neighbours": 2, "J_meV": 14.7}, {"pair": "Ti–Ti", "distance_Å": 4.64, "neighbours": 2, "J_meV": 3.5}, {"pair": "Ti–Ti", "distance_Å": 6.56, "neighbours": 2, "J_meV": -14.7}, {"pair": "Ti–Ti", "distance_Å": 7.62, "neighbours": 4, "J_meV": 3.5}, {"pair": "Ti–Ti", "distance_Å": 7.9, "neighbours": 2, "J_meV": -9.8}, {"pair": "Ti–Ti", "distance_Å": 10.28, "neighbours": 2, "J_meV": 3.7}, {"pair": "Ti–Ti", "distance_Å": 10.28, "neighbours": 2, "J_meV": -1.2}]}, "structure": {"cell": {"a": 14.711, "b": 3.952, "c": 7.019, "beta": 119.1}, "sites": [["Al", "2a", 0, 0, 0], ["Ti", "4i", 0.2542, 0, 0.2049], ["Te", "4i", 0.1079, 0, 0.7685], ["Te", "4i", 0.365, 0, 0.7016]], "relaxed_in": "r²SCAN", "starting_structure": "a calculated one from the Alexandria database"}, "ground_state": {"method": "r²SCAN", "program": "dft", "energy_above_hull_meV_per_atom": 96, "magnetic_order": "ferromagnetic"}, "notes_on_the_results": {"notes": ["In this calculation it is a metal.", "All of one atom's couplings add up to: Ti +61.1 meV. The model fades them out between 12 and 24 Å, and each sum is of the faded ones, though the chief couplings are given whole.", "Cooled in UppASD, the model ends in a spiral or canted state, 17 meV per spin below this order. That gain is 35.9% of the cooled state's energy. In that state the Ti–Ti pairs at 6.56 Å that are parallel in this order have a mean cosine of −0.57, and the Ti–Ti pairs at 7.90 Å that are parallel in this order have a mean cosine of −0.97.", "In a classical Monte Carlo (UppASD) the cooled state orders at 205 K, against 367 K in mean field. Since that state isn't the collinear order that was calculated, neither of its temperatures is given as a value. Couplings from small turns may not hold so far from the calculated order, so they suggest only that turning some spins would lower it. In one direction its order has next to no stiffness, since its layers or chains are hardly coupled or since couplings cancel, and a lone layer or chain of such spins never quite orders. So the Monte Carlo's figure is only an estimate: the temperature at which the order spreads across the finite sample that was simulated, or across one of its layers. Whether and where the real crystal orders would depend on its anisotropy and on quantum fluctuations, which are left out.", "The response is on a k-mesh of 560 points, with a smearing of 0.1 eV.", "A metal's distant couplings converge slowly. In our test on 142 metals of up to 16 atoms, by the force theorem, a k-mesh 1.5 times as fine, with the couplings faded out by 36 Å, changed the mean-field temperature by a median 1%. It changed those stiffnesses and magnon speeds that we would give as values by a median 3%, and one in ten by over 14%, and it reversed the order's stability against small turns in 9 of the metals."]}, "run_times": {"this_property": ["r²SCAN single point (7 atoms, 96 k-points, spin-polarised, light settings): 10 s on 4 vCPUs (Intel Xeon).", "r²SCAN single point with exchange couplings (7 atoms, 560 k-points, spin-polarised): 4.2 min on 16 vCPUs (Intel Xeon).", "UppASD, classical Heisenberg Monte Carlo temperature scan with the model's ground state (2 spins and 638 couplings per cell, supercells of some thousands of spins): 11 min on 2 vCPUs (Intel Xeon).", "Together these used 91 vCPU-minutes."]}}